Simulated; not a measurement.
{"material": "amorphous C₇₄H₂₆ at 1.792 g/cm³", "nominal_atomic_percent": {"C": 74.0, "H": 26.0}, "how_its_cells_were_made": "Learned potentials (NEPs) cooled 6 melts of about 123 atoms (starting temperature 4000 K) at 140 to 560 K/ps, at the stated density. Of several coolings of each, the amorphous one of lowest energy was annealed by the learned potential PET-MAD. The amorphous ones were 6 from NEP89. VASP, in r²SCAN+rVV10 without spin, then relaxed each glass's atoms at 0 K. Springs hindered gas molecules from forming while it was hot. The density is an input. So fast a quench leaves far more dangling bonds than a real film has, and the composition may really crystallise or unmix.", "cell": "Number 6 of 6. One cell's values scatter about the glass's.", "atoms_in_the_cell": {"C": 91, "H": 32}, "structure": {"method": "A learned potential's quench, last relaxed in r²SCAN+rVV10 by our DFT code.", "cubic_cell_side_angstrom": 10.14, "positions_angstrom": {"C": [[7.11, 9.94, 9.34], [4.21, 1.06, 3.62], [9.55, 9.37, 6.83], [0.25, 9.84, 2.08], [0.17, 9.03, 9.7], [7.45, 6.35, 6.05], [3.08, 5.9, 4.95], [5.61, 7.38, 3.36], [6.24, 5.9, 2.73], [9.1, 7.29, 8.1], [4.45, 9.14, 7.88], [0.41, 4.08, 1.67], [6.65, 1.34, 3.12], [2.24, 8.17, 8.61], [0.27, 4.1, 4.17], [8.48, 4.64, 2.86], [0.63, 3.63, 0.11], [6.73, 0.55, 1.91], [3.13, 0.91, 4.64], [7.45, 8.07, 4.56], [5.82, 3.44, 0.87], [6.66, 3.82, 4.05], [9.31, 4.85, 1.71], [3.59, 0.99, 2.3], [2.76, 9.75, 5.06], [9.71, 6.83, 0.31], [9.07, 1.25, 3.39], [3.64, 0.24, 9.96], [3.61, 8.47, 5.05], [4.23, 3.92, 4.5], [9.02, 8.02, 6.82], [6.03, 8.09, 4.56], [3.17, 3.52, 9.91], [7.45, 9.98, 7.97], [3.42, 8.23, 7.85], [5.15, 4.9, 7.11], [6.69, 9.73, 6.86], [6.71, 7.26, 2.36], [3.01, 3.43, 5.29], [9.69, 7.71, 9.31], [4.22, 3.9, 9.16], [0.36, 8.83, 1.07], [8.92, 0.14, 7.86], [9.23, 0.44, 2.24], [0.43, 9.94, 6.09], [5.63, 0.22, 1.06], [1.87, 3.02, 9.4], [6.58, 4.84, 9.19], [4.12, 5.33, 4.23], [4.21, 0.52, 1.14], [4.84, 2.43, 7.37], [5.04, 8.57, 5.48], [2.85, 3.82, 6.85], [4.22, 3.83, 7.63], [5.43, 1.77, 3.76], [7.05, 4.86, 3.2], [4.8, 6.14, 3.11], [2.25, 0.35, 9.5], [1.38, 7.79, 5.22], [8.06, 0.33, 1.38], [0.95, 3.61, 2.91], [8.98, 3.95, 3.96], [8.38, 6.09, 8.25], [2.79, 7.33, 4.97], [1.61, 9.21, 9.23], [2.28, 4.72, 5.6], [9.46, 0.14, 9.35], [7.88, 3.09, 4.54], [1.52, 1.5, 9.44], [9.72, 2.58, 10.03], [5.39, 3.17, 4.21], [5.38, 9.17, 6.75], [8.94, 5.69, 0.53], [1.88, 2.54, 3.19], [6.39, 5.07, 7.87], [2.28, 2.2, 4.64], [0.81, 4.61, 5.32], [5.85, 9.94, 9.88], [4.63, 9.86, 9.14], [1.66, 3.42, 7.82], [8.2, 0.06, 0.02], [7.87, 1.8, 3.71], [7.95, 7.72, 3.18], [5.55, 4.09, 9.87], [7.48, 5.75, 7.28], [2.38, 1.74, 2.21], [0.29, 7.51, 1.36], [8.08, 5.26, 9.48], [0.09, 1.42, 9.57], [8.14, 7.53, 5.79], [1.45, 9.27, 5.42]], "H": [[5.11, 2.79, 1.35], [7.19, 9.89, 5.91], [0.41, 4.57, 9.74], [7.88, 2.94, 5.63], [5.7, 2.27, 8.02], [4.63, 5.87, 7.08], [4.1, 1.66, 7.59], [1.03, 4.31, 7.86], [0.09, 4.92, 6.08], [9.05, 1.16, 7.49], [8.54, 4.28, 9.23], [8.43, 8.57, 2.71], [8.71, 2.68, 0.26], [9.94, 1.47, 3.98], [1.04, 2.64, 7.37], [6.7, 6.02, 5.35], [0.59, 0.85, 6.3], [0.93, 9.81, 2.92], [0.67, 7.51, 4.43], [8.7, 6.93, 3.24], [1.66, 7.25, 8.5], [0.97, 7.29, 6.11], [6.6, 7.66, 1.35], [4.1, 6.19, 2.27], [6.81, 3.52, 1.31], [1.96, 1.84, 1.23], [3.5, 7.44, 7.12], [1.36, 2.05, 5.21], [5.17, 2.31, 6.34], [3.27, 3.56, 0.84], [0.45, 7.08, 2.34], [5.42, 4.69, 6.09]]}}, "density": {"method": "It's an input.", "g_per_cm3": 1.79}, "pressure": {"method": "The static pressure at that density, in r²SCAN+rVV10 by our DFT code.", "known_error": "It was within 1.5 GPa of VASP's in 19 films. It depends on the quench, and isn't a prediction of a deposited film's stress.", "gpa": -1.7}, "thermal_conductivity": {"method": "Calculated by the harmonic theory of Allen and Feldman, in r²SCAN+rVV10 without spin, by our plane-wave PAW DFT code. That relaxed the cell's atoms again at its volume, to 0.003 eV/Å, and found its force constants by perturbation theory, at 500 eV and the k-point (¼, ¼, ¼). They were interpolated to 4×4×4 wavevectors. The long-ranged forces of the Born charges are left out in this cell, where the filled and empty levels at that k-point, which may be a defect's, lie within 0.5 eV, and the levels there are smeared by 0.05 eV. A mode's diffusivity sums its couplings to the others by the heat flux, and we gave that sum's delta function a Gaussian's standard deviation of 2.5 meV, which is four spacings of the lower half of the modes. The modes have Bose–Einstein statistics, and the structure is frozen at every temperature. Anharmonicity, the long free paths of sound waves, any electrons' heat and a film's interfaces are left out.", "known_error": "It failed its check, and can read far too low. For 17 films of silicon nitride, silicon and carbon at room temperature, it gave a median 0.7 of the measured value, and 0.4 to 1.0 for eight in ten. It told them apart no better than one constant does. Hydrogenated silicon came out at a third of the measured value, and a bulk diamond-like carbon at under a tenth. Three carbon films read 0.8 to 1.5 at room temperature, and 0.4 to 0.9 at 100 K.", "cautions": ["Some of these results are doubtful; see the notes after them."], "at_300_k_w_per_m_k": 0.997, "along_x_y_and_z_at_300_k_w_per_m_k": [1.34, 0.853, 0.802], "by_temperature_w_per_m_k": {"100 K": 0.32, "150 K": 0.525, "200 K": 0.709, "250 K": 0.866, "300 K": 0.997, "400 K": 1.19, "500 K": 1.32, "600 K": 1.41}, "notes_on_the_results": {"cautions": ["In this cell, halving or doubling the Gaussian changes the value at 100 K by 12%."]}}, "run_times": ["r²SCAN+rVV10 relaxation, perturbation theory and Allen–Feldman sums in our DFT code (123 atoms): 559 s on 16 vCPUs (AMD EPYC)."]}